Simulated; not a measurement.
{"formula": "K3Sc3ZrS8", "space_group": "R-3m", "property": "refractive index and optical absorption", "method": {"name": "r²SCAN by independent particles, moved to HSE06's gap, without excitons, local fields, phonons or spin–orbit coupling", "program": "dft", "known_error": "In our tests on 54 crystals with direct gaps over 1.2 eV, it missed the refractive index measured below the gap by 3% on average, while Abbe numbers were about a quarter too high, and absorption near the edge was often only half the measured."}, "notes": ["The onsets share the error of HSE06's gap. In our tests on 150 semiconductors to which it gave 1 to 4 eV, HSE06 missed the measured gap by 0.3 eV on average, and was up to about 1 eV too narrow in ionic ones.", "The remaining notes are on the crystal's structure and ground state.", "The gap in r²SCAN is typically 20 to 30% too narrow, by our tests."], "structure": {"cell": {"a": 7.545, "c": 22.212}, "sites": [["K", "9d", 0.5, 0, 0.5], ["Sc", "9e", 0.5, 0, 0], ["Zr", "3a", 0, 0, 0], ["S", "6c", 0, 0, 0.2697], ["S", "18h", 0.1657, 0.8343, 0.0637]], "relaxed_in": "r²SCAN", "starting_structure": "a calculated one from the Alexandria database"}, "values": {"refractive_index_at_long_wavelengths": 2.31, "electronic_permittivity": 5.35, "refractive_index_at_589_nm": 2.49, "refractive_index_at_589_nm_by_polarisation": {"across c": 2.59, "along c": 2.29}, "birefringence_at_long_wavelengths": 0.206, "birefringence_at_589_nm": 0.299, "abbe_number": null, "onset_of_direct_absorption_at_1_per_μm_eV": 2.7, "onset_above_band_gap_eV": 0.25, "onset_of_direct_absorption_at_10_per_μm_eV": 3.34, "direct_absorption_at_589_nm_per_μm": 0, "efficiency_of_an_ideal_solar_cell_0.5_μm_thick_by_direct_absorption_percent": 8.2}, "ground_state": {"method": "r²SCAN", "program": "dft", "energy_above_hull_meV_per_atom": 1, "magnetic_order": "none"}, "notes_on_the_results": {"notes": ["Every transition is moved up by 0.61 eV, which makes the least direct gap 2.45 eV, as in HSE06. That is also its band gap.", "The transition across r²SCAN's least direct gap, at Γ, is weak: its Kane energy 2|p|²/m is 0.02 eV, as a mean over polarisations (0.03 across c and 0.00 along c). That is summed over the 2 transitions within about 0.03 eV of the lowest. The first transition at that point whose mean Kane energy is 1 eV or more lies 0.85 eV higher.", "Some polarisation reaches 1 per μm at 2.65 eV, and at 3.22 eV all of them do, a spread of 0.57 eV. By axis, it is first reached at 2.65 eV across c and 3.22 eV along c.", "Up to 9 eV, the mean ε₂, smoothed by 0.1 eV, has peaks of 8.3 at 3.8 eV and 8.3 at 5.8 eV.", "The mean index rises by 0.1893 from 656 to 486 nm, for an Abbe number of 7.9, which doesn't count, since the crystal absorbs at or near those wavelengths.", "Sunlight (AM1.5G) offers 6.9 mA/cm² above the band gap of 2.45 eV, of which a film 500 nm thick on a mirror, with no reflection at its front, absorbs 4.2. With only the radiative loss of a perfect absorber with that gap, a film's efficiency would be 8.2%."]}, "run_times": {"this_property": ["HSE06 single point with band energies (15 atoms, 25 k-points, bands at 3 k-points): 18 s on 16 vCPUs (AMD EPYC).", "r²SCAN single point with independent-particle optics (15 atoms, 4×4×4 k-mesh, 147 bands, k·p interpolation between the k-points): 44 s on 4 vCPUs (AMD EPYC).", "r²SCAN single point with independent-particle optics (15 atoms, 4×4×4 k-mesh, 1 k-point for the optics, 47 empty bands): 15 s on 4 vCPUs (AMD EPYC).", "Together these used 8.7 vCPU-minutes."]}}